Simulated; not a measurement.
{"material": "amorphous BaO on GaN", "family": "amorphous insulators on GaN and silicon carbide", "design": {"channel": "GaN", "host": "Ba", "guest": null, "share": 0.5, "nitrogen": 0}, "what": "one periodic stack of amorphous BaO and GaN(0001), with two interfaces", "formula": "Ba47Ga120H18N120O56", "method": "Quenched from the melt with the learned potential PET-MAD, and partly relaxed in r²SCAN with the channel's inner planes held. The barriers use this stack's line-up, HSE06 edges for the channel, and dielectric-dependent PBE0 edges for the vibrating glass. The channel is two mirrored halves, whose backs are capped with hydrogen and face each other across a gap.", "check_against_measurements": {"summary": "Barriers for holes were compared with 18 photoemission values from three groups, mostly of simple oxides on GaN. A change of insulator within one group's values was 0.63 eV off, against 1.03 eV for predicting no change, but among the metal oxides alone it was hardly better than predicting no change. Barriers for electrons failed the same check (1.6 eV off, no better than no change), and oxynitrides, the interface's own dipole and the other properties are unchecked.", "properties": {"barrier for holes": {"bar": "missed, with an error in a change of 0.63 eV, where 0.5 was allowed and predicting no change gives 1.03", "least_change_taken_as_resolved": "0.65 eV"}}, "failed": {"barrier for electrons": "an error in a change of 1.63 eV, against a bar of 0.50 and 1.60 for predicting no change"}}, "known_limit": "Against 12 measured cases on GaN and SiC, ten of this method's conduction edges were within about 0.8 eV, as often high as low. MgO's was about 3 eV too low, and that of an oxide of Al and Ti 1.5 eV too high. So a change in the barrier for electrons between insulators was no better than predicting none.", "caveats": ["By our own rule, a cell is partly crystallised if its cations' strongest Bragg peak is over half a perfect crystal's. Glassy ones have 0.15 to 0.4 of it, and some lie between.", "The hybrid's gaps of these glasses can miss those of real films by about 2 eV either way. Silica's is 9.9 eV against a measured 8.9 (Afanas'ev and Stesmans, 2000), and MgO's barriers on GaN are 2.3 eV for holes and 0.1 for electrons, against a measured 1.2 and 2.8 (Supardan and colleagues, 2019)."], "quench_ps": 13.8, "partly_crystallised": false, "strongest_bragg_peak_of_the_cations": 0.334, "barriers_ev": {"electrons": 0.918, "holes": -0.376}, "r2scan_gap_at_one_k_point_ev": 1.174, "largest_force_left_ev_angstrom": 0.115, "structure_from_learned_potential": {"lattice_angstrom": [[9.567, 5.524, 0.0], [-9.567, 5.524, 0.0], [0.0, 0.0, 55.558]], "sites_fractional": [["Ga", 0.9799, 0.4798, 0.5036], ["Ga", 0.166, 0.8292, 0.5091], ["Ga", 0.0069, 0.0108, 0.5085], ["Ga", 0.165, 0.3386, 0.506], ["Ga", 0.3247, 0.6575, 0.4977], ["Ga", 0.3499, 0.1699, 0.5076], ["Ga", 0.5023, 0.5044, 0.507], ["Ga", 0.6608, 0.8511, 0.505], ["Ga", 0.5076, 0.9897, 0.5044], ["Ga", 0.682, 0.335, 0.5022], ["Ga", 0.8313, 0.6733, 0.5081], ["Ga", 0.8315, 0.182, 0.5022], ["N", 0.1546, 0.6559, 0.4951], ["N", 0.3371, 0.9941, 0.4957], ["N", 0.1782, 0.1734, 0.4958], ["N", 0.3344, 0.4962, 0.4927], ["N", 0.4893, 0.8229, 0.4905], ["N", 0.5118, 0.3401, 0.4945], ["N", 0.6665, 0.6799, 0.4957], ["N", 0.8364, 0.0106, 0.495], ["N", 0.6581, 0.1596, 0.4913], ["N", 0.8343, 0.5121, 0.4923], ["N", 0.0031, 0.8393, 0.4962], ["N", 0.0029, 0.3323, 0.4909], ["Ga", 0.163, 0.6663, 0.4581], ["Ga", 0.3333, 0.9992, 0.4595], ["Ga", 0.1683, 0.1671, 0.4597], ["Ga", 0.3337, 0.4971, 0.4575], ["Ga", 0.5005, 0.8335, 0.4562], ["Ga", 0.5007, 0.3339, 0.4589], ["Ga", 0.6669, 0.6682, 0.4595], ["Ga", 0.8351, 0.0011, 0.4588], ["Ga", 0.6652, 0.1656, 0.4567], ["Ga", 0.8334, 0.5027, 0.4576], ["Ga", 0.0001, 0.8342, 0.46], ["Ga", 0.0014, 0.3335, 0.4568], ["N", 0.0, 0.5, 0.4468], ["N", 0.1667, 0.8333, 0.4468], ["N", 0.0, 0.0, 0.4468], ["N", 0.1667, 0.3333, 0.4468], ["N", 0.3333, 0.6667, 0.4468], ["N", 0.3333, 0.1667, 0.4468], ["N", 0.5, 0.5, 0.4468], ["N", 0.6667, 0.8333, 0.4468], ["N", 0.5, 0.0, 0.4468], ["N", 0.6667, 0.3333, 0.4468], ["N", 0.8333, 0.6667, 0.4468], ["N", 0.8333, 0.1667, 0.4468], ["Ga", 0.0, 0.5, 0.4115], ["Ga", 0.1667, 0.8333, 0.4115], ["Ga", 0.0, 0.0, 0.4115], ["Ga", 0.1667, 0.3333, 0.4115], ["Ga", 0.3333, 0.6667, 0.4115], ["Ga", 0.3333, 0.1667, 0.4115], ["Ga", 0.5, 0.5, 0.4115], ["Ga", 0.6667, 0.8333, 0.4115], ["Ga", 0.5, 0.0, 0.4115], ["Ga", 0.6667, 0.3333, 0.4115], ["Ga", 0.8333, 0.6667, 0.4115], ["Ga", 0.8333, 0.1667, 0.4115], ["N", 0.1667, 0.6667, 0.4], ["N", 0.3333, 1.0, 0.4], ["N", 0.1667, 0.1667, 0.4], ["N", 0.3333, 0.5, 0.4], ["N", 0.5, 0.8333, 0.4], ["N", 0.5, 0.3333, 0.4], ["N", 0.6667, 0.6667, 0.4], ["N", 0.8333, 1.0, 0.4], ["N", 0.6667, 0.1667, 0.4], ["N", 0.8333, 0.5, 0.4], ["N", 0.0, 0.8333, 0.4], ["N", 1.0, 0.3333, 0.4], ["Ga", 0.1667, 0.6667, 0.3648], ["Ga", 0.3333, 1.0, 0.3648], ["Ga", 0.1667, 0.1667, 0.3648], ["Ga", 0.3333, 0.5, 0.3648], ["Ga", 0.5, 0.8333, 0.3648], ["Ga", 0.5, 0.3333, 0.3648], ["Ga", 0.6667, 0.6667, 0.3648], ["Ga", 0.8333, 1.0, 0.3648], ["Ga", 0.6667, 0.1667, 0.3648], ["Ga", 0.8333, 0.5, 0.3648], ["Ga", 0.0, 0.8333, 0.3648], ["Ga", 1.0, 0.3333, 0.3648], ["N", 0.0, 0.5, 0.3533], ["N", 0.1667, 0.8333, 0.3533], ["N", 0.0, 0.0, 0.3533], ["N", 0.1667, 0.3333, 0.3533], ["N", 0.3333, 0.6667, 0.3533], ["N", 0.3333, 0.1667, 0.3533], ["N", 0.5, 0.5, 0.3533], ["N", 0.6667, 0.8333, 0.3533], ["N", 0.5, 0.0, 0.3533], ["N", 0.6667, 0.3333, 0.3533], ["N", 0.8333, 0.6667, 0.3533], ["N", 0.8333, 0.1667, 0.3533], ["Ga", 0.0, 0.5, 0.318], ["Ga", 0.1667, 0.8333, 0.318], ["Ga", 0.0, 0.0, 0.318], ["Ga", 0.1667, 0.3333, 0.318], ["Ga", 0.3333, 0.6667, 0.318], ["Ga", 0.3333, 0.1667, 0.318], ["Ga", 0.5, 0.5, 0.318], ["Ga", 0.6667, 0.8333, 0.318], ["Ga", 0.5, 0.0, 0.318], ["Ga", 0.6667, 0.3333, 0.318], ["Ga", 0.8333, 0.6667, 0.318], ["Ga", 0.8333, 0.1667, 0.318], ["N", 0.1667, 0.6667, 0.3065], ["N", 0.3333, 1.0, 0.3065], ["N", 0.1667, 0.1667, 0.3065], ["N", 0.3333, 0.5, 0.3065], ["N", 0.5, 0.8333, 0.3065], ["N", 0.5, 0.3333, 0.3065], ["N", 0.6667, 0.6667, 0.3065], ["N", 0.8333, 1.0, 0.3065], ["N", 0.6667, 0.1667, 0.3065], ["N", 0.8333, 0.5, 0.3065], ["N", 0.0, 0.8333, 0.3065], ["N", 1.0, 0.3333, 0.3065], ["H", 0.3333, 1.0, 0.2881], ["H", 0.1667, 0.1667, 0.2881], ["H", 0.3333, 0.5, 0.2881], ["H", 0.5, 0.8333, 0.2881], ["H", 0.6667, 0.6667, 0.2881], ["H", 0.6667, 0.1667, 0.2881], ["H", 0.8333, 0.5, 0.2881], ["H", 0.0, 0.8333, 0.2881], ["H", 1.0, 0.3333, 0.2881], ["Ga", 0.9841, 0.4799, 0.0042], ["Ga", 0.1606, 0.8244, 0.9969], ["Ga", 0.0041, 0.0107, 0.997], ["Ga", 0.1673, 0.3439, 0.9986], ["Ga", 0.328, 0.6618, 0.0089], ["Ga", 0.3388, 0.1649, 0.9959], ["Ga", 0.5025, 0.4984, 0.9968], ["Ga", 0.6706, 0.8321, 0.9986], ["Ga", 0.4968, 0.9953, 0.9986], ["Ga", 0.685, 0.3326, 0.0042], ["Ga", 0.831, 0.6591, 0.9976], ["Ga", 0.8325, 0.1785, 0.0051], ["N", 0.1564, 0.6565, 0.0116], ["N", 0.328, 0.9933, 0.0097], ["N", 0.1752, 0.1755, 0.0091], ["N", 0.3382, 0.4987, 0.0119], ["N", 0.4992, 0.8299, 0.0113], ["N", 0.5088, 0.3321, 0.0091], ["N", 0.6671, 0.664, 0.0104], ["N", 0.8335, 0.0053, 0.0105], ["N", 0.6562, 0.1549, 0.014], ["N", 0.836, 0.5069, 0.0146], ["N", 0.9976, 0.8352, 0.0086], ["N", 0.0053, 0.3296, 0.0149], ["Ga", 0.1632, 0.667, 0.0477], ["Ga", 0.3323, 0.9997, 0.0454], ["Ga", 0.168, 0.1674, 0.0452], ["Ga", 0.3342, 0.4964, 0.0474], ["Ga", 0.5036, 0.8364, 0.0472], ["Ga", 0.4997, 0.3327, 0.0456], ["Ga", 0.6667, 0.6654, 0.0457], ["Ga", 0.8342, 0.9995, 0.0464], ["Ga", 0.6644, 0.1646, 0.0485], ["Ga", 0.8332, 0.5022, 0.0486], ["Ga", 0.9992, 0.8335, 0.045], ["Ga", 0.002, 0.3331, 0.0489], ["N", 0.0, 0.5, 0.0583], ["N", 0.1667, 0.8333, 0.0583], ["N", 0.0, 0.0, 0.0583], ["N", 0.1667, 0.3333, 0.0583], ["N", 0.3333, 0.6667, 0.0583], ["N", 0.3333, 0.1667, 0.0583], ["N", 0.5, 0.5, 0.0583], ["N", 0.6667, 0.8333, 0.0583], ["N", 0.5, 0.0, 0.0583], ["N", 0.6667, 0.3333, 0.0583], ["N", 0.8333, 0.6667, 0.0583], ["N", 0.8333, 0.1667, 0.0583], ["Ga", 0.0, 0.5, 0.0935], ["Ga", 0.1667, 0.8333, 0.0935], ["Ga", 0.0, 0.0, 0.0935], ["Ga", 0.1667, 0.3333, 0.0935], ["Ga", 0.3333, 0.6667, 0.0935], ["Ga", 0.3333, 0.1667, 0.0935], ["Ga", 0.5, 0.5, 0.0935], ["Ga", 0.6667, 0.8333, 0.0935], ["Ga", 0.5, 0.0, 0.0935], ["Ga", 0.6667, 0.3333, 0.0935], ["Ga", 0.8333, 0.6667, 0.0935], ["Ga", 0.8333, 0.1667, 0.0935], ["N", 0.1667, 0.6667, 0.105], ["N", 0.3333, 1.0, 0.105], ["N", 0.1667, 0.1667, 0.105], ["N", 0.3333, 0.5, 0.105], ["N", 0.5, 0.8333, 0.105], ["N", 0.5, 0.3333, 0.105], ["N", 0.6667, 0.6667, 0.105], ["N", 0.8333, 1.0, 0.105], ["N", 0.6667, 0.1667, 0.105], ["N", 0.8333, 0.5, 0.105], ["N", 0.0, 0.8333, 0.105], ["N", 1.0, 0.3333, 0.105], ["Ga", 0.1667, 0.6667, 0.1402], ["Ga", 0.3333, 1.0, 0.1402], ["Ga", 0.1667, 0.1667, 0.1402], ["Ga", 0.3333, 0.5, 0.1402], ["Ga", 0.5, 0.8333, 0.1402], ["Ga", 0.5, 0.3333, 0.1402], ["Ga", 0.6667, 0.6667, 0.1402], ["Ga", 0.8333, 1.0, 0.1402], ["Ga", 0.6667, 0.1667, 0.1402], ["Ga", 0.8333, 0.5, 0.1402], ["Ga", 0.0, 0.8333, 0.1402], ["Ga", 1.0, 0.3333, 0.1402], ["N", 0.0, 0.5, 0.1518], ["N", 0.1667, 0.8333, 0.1518], ["N", 0.0, 0.0, 0.1518], ["N", 0.1667, 0.3333, 0.1518], ["N", 0.3333, 0.6667, 0.1518], ["N", 0.3333, 0.1667, 0.1518], ["N", 0.5, 0.5, 0.1518], ["N", 0.6667, 0.8333, 0.1518], ["N", 0.5, 0.0, 0.1518], ["N", 0.6667, 0.3333, 0.1518], ["N", 0.8333, 0.6667, 0.1518], ["N", 0.8333, 0.1667, 0.1518], ["Ga", 0.0, 0.5, 0.187], ["Ga", 0.1667, 0.8333, 0.187], ["Ga", 0.0, 0.0, 0.187], ["Ga", 0.1667, 0.3333, 0.187], ["Ga", 0.3333, 0.6667, 0.187], ["Ga", 0.3333, 0.1667, 0.187], ["Ga", 0.5, 0.5, 0.187], ["Ga", 0.6667, 0.8333, 0.187], ["Ga", 0.5, 0.0, 0.187], ["Ga", 0.6667, 0.3333, 0.187], ["Ga", 0.8333, 0.6667, 0.187], ["Ga", 0.8333, 0.1667, 0.187], ["N", 0.1667, 0.6667, 0.1985], ["N", 0.3333, 1.0, 0.1985], ["N", 0.1667, 0.1667, 0.1985], ["N", 0.3333, 0.5, 0.1985], ["N", 0.5, 0.8333, 0.1985], ["N", 0.5, 0.3333, 0.1985], ["N", 0.6667, 0.6667, 0.1985], ["N", 0.8333, 1.0, 0.1985], ["N", 0.6667, 0.1667, 0.1985], ["N", 0.8333, 0.5, 0.1985], ["N", 0.0, 0.8333, 0.1985], ["N", 1.0, 0.3333, 0.1985], ["H", 0.3333, 1.0, 0.2169], ["H", 0.1667, 0.1667, 0.2169], ["H", 0.3333, 0.5, 0.2169], ["H", 0.5, 0.8333, 0.2169], ["H", 0.6667, 0.6667, 0.2169], ["H", 0.6667, 0.1667, 0.2169], ["H", 0.8333, 0.5, 0.2169], ["H", 0.0, 0.8333, 0.2169], ["H", 1.0, 0.3333, 0.2169], ["Ba", 0.202, 0.257, 0.9413], ["Ba", 0.8569, 0.1296, 0.5615], ["O", 0.6322, 0.0488, 0.7095], ["O", 0.8027, 0.3221, 0.9238], ["O", 0.1794, 0.806, 0.5414], ["O", 0.0634, 0.3622, 0.8452], ["Ba", 0.4177, 0.1934, 0.7925], ["Ba", 0.1946, 0.2199, 0.7417], ["O", 0.401, 0.1803, 0.5395], ["O", 0.6755, 0.83, 0.9659], ["O", 0.4772, 0.4965, 0.5392], ["O", 0.4139, 0.575, 0.7163], ["O", 0.4422, 0.9856, 0.6497], ["O", 0.6047, 0.9453, 0.5308], ["O", 0.7919, 0.9154, 0.5909], ["Ba", 0.5869, 0.5731, 0.7491], ["O", 0.8056, 0.9857, 0.913], ["Ba", 0.602, 0.8485, 0.8856], ["O", 0.9415, 0.0152, 0.7285], ["Ba", 0.4303, 0.398, 0.6838], ["O", 0.1454, 0.4084, 0.9688], ["Ba", 0.195, 0.5654, 0.7317], ["O", 0.2967, 0.7262, 0.8458], ["Ba", 0.6437, 0.4079, 0.5608], ["O", 0.6416, 0.2089, 0.5899], ["Ba", 0.4137, 0.9935, 0.5643], ["Ba", 0.775, 0.0964, 0.9494], ["Ba", 0.4846, 0.14, 0.7299], ["O", 0.2489, 0.1499, 0.7018], ["O", 0.4744, 0.4835, 0.9641], ["Ba", 0.0329, 0.1226, 0.6206], ["Ba", 0.8444, 0.5169, 0.6997], ["Ba", 0.5474, 0.8092, 0.8228], ["O", 0.0018, 0.0422, 0.9646], ["O", 0.2652, 0.2728, 0.6432], ["Ba", 0.2902, 0.545, 0.8744], ["Ba", 0.2586, 0.8299, 0.7814], ["Ba", 0.6232, 0.9167, 0.6244], ["O", 0.6489, 0.2265, 0.766], ["O", 0.3593, 0.7239, 0.5903], ["O", 0.3581, 0.1653, 0.9628], ["Ba", 0.8553, 0.3595, 0.6154], ["Ba", 0.3346, 0.9504, 0.9384], ["O", 0.5538, 0.692, 0.6481], ["Ba", 0.1244, 0.5633, 0.5646], ["Ba", 0.9905, 0.8386, 0.5682], ["O", 0.0468, 0.3095, 0.5938], ["Ba", 0.5889, 0.5046, 0.8264], ["O", 0.4644, 0.9874, 0.8098], ["Ba", 0.2142, 0.7952, 0.6182], ["O", 0.8172, 0.6004, 0.9659], ["O", 0.5233, 0.9976, 0.9662], ["Ba", 0.9955, 0.151, 0.6884], ["O", 0.8272, 0.3306, 0.5259], ["O", 0.6843, 0.7137, 0.7957], ["Ba", 0.4477, 0.2198, 0.6204], ["O", 0.95, 0.1423, 0.7901], ["Ba", 0.8615, 0.8281, 0.9409], ["O", 0.4864, 0.4498, 0.5932], ["O", 0.7708, 0.4229, 0.8188], ["Ba", 0.7785, 0.656, 0.6399], ["Ba", 0.9396, 0.9039, 0.789], ["O", 0.2628, 0.8003, 0.7096], ["O", 0.599, 0.3802, 0.7113], ["O", 0.9629, 0.7585, 0.6734], ["O", 0.3854, 0.382, 0.7724], ["Ba", 0.7528, 0.1803, 0.8155], ["O", 0.1153, 0.5542, 0.783], ["Ba", 0.4906, 0.8032, 0.6918], ["O", 0.0065, 0.037, 0.541], ["O", 0.3744, 0.7458, 0.9145], ["O", 0.8127, 0.6464, 0.5406], ["O", 0.5358, 0.6425, 0.8568], ["O", 0.002, 0.3356, 0.7169], ["Ba", 0.35, 0.5088, 0.6219], ["O", 0.8403, 0.126, 0.6483], ["Ba", 0.0382, 0.5804, 0.8295], ["Ba", 0.1183, 0.1753, 0.856], ["Ba", 0.5659, 0.7017, 0.5676], ["O", 0.7066, 0.0366, 0.854], ["O", 0.14, 0.3837, 0.5366], ["Ba", 0.4203, 0.6806, 0.953], ["O", 0.8616, 0.6362, 0.7413], ["Ba", 0.003, 0.5122, 0.9461], ["O", 0.2206, 0.0205, 0.7611], ["O", 0.9799, 0.6148, 0.5999], ["O", 0.8313, 0.3325, 0.981], ["O", 0.6965, 0.4103, 0.6517], ["Ba", 0.8815, 0.2267, 0.887], ["O", 0.2395, 0.0024, 0.5971], ["O", 0.144, 0.2905, 0.8977], ["O", 0.3222, 0.2624, 0.8306], ["Ba", 0.2288, 0.9441, 0.6762], ["Ba", 0.3177, 0.9541, 0.8441], ["Ba", 0.8461, 0.4686, 0.7732], ["O", 0.1606, 0.7799, 0.9651], ["Ba", 0.1742, 0.3652, 0.8004], ["O", 0.1159, 0.8456, 0.8148], ["Ba", 0.2623, 0.2829, 0.5612], ["Ba", 0.0433, 0.861, 0.7253], ["Ba", 0.616, 0.3666, 0.9484], ["Ba", 0.8118, 0.1311, 0.7448], ["Ba", 0.6636, 0.1764, 0.6701]]}, "structure_after_r2scan": {"lattice_angstrom": [[9.567, 5.524, 0.0], [-9.567, 5.524, 0.0], [0.0, 0.0, 55.558]], "sites_fractional": [["Ga", 0.9805, 0.4794, 0.504], ["Ga", 0.168, 0.8297, 0.5089], ["Ga", 0.0078, 0.0098, 0.5085], ["Ga", 0.1645, 0.3367, 0.506], ["Ga", 0.3253, 0.6572, 0.4983], ["Ga", 0.351, 0.17, 0.5077], ["Ga", 0.5031, 0.5052, 0.507], ["Ga", 0.6619, 0.851, 0.5051], ["Ga", 0.5086, 0.9899, 0.5044], ["Ga", 0.6814, 0.3338, 0.5025], ["Ga", 0.8327, 0.6739, 0.5081], ["Ga", 0.8311, 0.181, 0.503], ["N", 0.1553, 0.6557, 0.4949], ["N", 0.3385, 0.995, 0.4955], ["N", 0.1791, 0.1728, 0.4956], ["N", 0.3344, 0.4959, 0.4927], ["N", 0.4897, 0.8225, 0.4906], ["N", 0.5125, 0.3408, 0.4944], ["N", 0.6677, 0.6801, 0.4954], ["N", 0.8375, 0.0106, 0.4949], ["N", 0.6592, 0.1597, 0.4913], ["N", 0.8345, 0.511, 0.4925], ["N", 0.0046, 0.8391, 0.4959], ["N", 0.002, 0.3315, 0.491], ["Ga", 0.1629, 0.666, 0.4584], ["Ga", 0.3337, 0.9994, 0.4597], ["Ga", 0.1686, 0.1672, 0.4599], ["Ga", 0.3337, 0.4972, 0.4578], ["Ga", 0.5004, 0.8334, 0.4565], ["Ga", 0.501, 0.3342, 0.4591], ["Ga", 0.6671, 0.6685, 0.4597], ["Ga", 0.8354, 0.0016, 0.4591], ["Ga", 0.6655, 0.1657, 0.4569], ["Ga", 0.8335, 0.5028, 0.4579], ["Ga", 0.0004, 0.8343, 0.4602], ["Ga", 0.0011, 0.3333, 0.4571], ["N", 0.0, 0.5, 0.4468], ["N", 0.1667, 0.8333, 0.4468], ["N", 0.0, 0.0, 0.4468], ["N", 0.1667, 0.3333, 0.4468], ["N", 0.3333, 0.6667, 0.4468], ["N", 0.3333, 0.1667, 0.4468], ["N", 0.5, 0.5, 0.4468], ["N", 0.6667, 0.8333, 0.4468], ["N", 0.5, 0.0, 0.4468], ["N", 0.6667, 0.3333, 0.4468], ["N", 0.8333, 0.6667, 0.4468], ["N", 0.8333, 0.1667, 0.4468], ["Ga", 0.0, 0.5, 0.4115], ["Ga", 0.1667, 0.8333, 0.4115], ["Ga", 0.0, 0.0, 0.4115], ["Ga", 0.1667, 0.3333, 0.4115], ["Ga", 0.3333, 0.6667, 0.4115], ["Ga", 0.3333, 0.1667, 0.4115], ["Ga", 0.5, 0.5, 0.4115], ["Ga", 0.6667, 0.8333, 0.4115], ["Ga", 0.5, 0.0, 0.4115], ["Ga", 0.6667, 0.3333, 0.4115], ["Ga", 0.8333, 0.6667, 0.4115], ["Ga", 0.8333, 0.1667, 0.4115], ["N", 0.1667, 0.6667, 0.4], ["N", 0.3333, 1.0, 0.4], ["N", 0.1667, 0.1667, 0.4], ["N", 0.3333, 0.5, 0.4], ["N", 0.5, 0.8333, 0.4], ["N", 0.5, 0.3333, 0.4], ["N", 0.6667, 0.6667, 0.4], ["N", 0.8333, 1.0, 0.4], ["N", 0.6667, 0.1667, 0.4], ["N", 0.8333, 0.5, 0.4], ["N", 0.0, 0.8333, 0.4], ["N", 1.0, 0.3333, 0.4], ["Ga", 0.1667, 0.6667, 0.3648], ["Ga", 0.3333, 1.0, 0.3648], ["Ga", 0.1667, 0.1667, 0.3648], ["Ga", 0.3333, 0.5, 0.3648], ["Ga", 0.5, 0.8333, 0.3648], ["Ga", 0.5, 0.3333, 0.3648], ["Ga", 0.6667, 0.6667, 0.3648], ["Ga", 0.8333, 1.0, 0.3648], ["Ga", 0.6667, 0.1667, 0.3648], ["Ga", 0.8333, 0.5, 0.3648], ["Ga", 0.0, 0.8333, 0.3648], ["Ga", 1.0, 0.3333, 0.3648], ["N", 0.0, 0.5, 0.3533], ["N", 0.1667, 0.8333, 0.3533], ["N", 0.0, 0.0, 0.3533], ["N", 0.1667, 0.3333, 0.3533], ["N", 0.3333, 0.6667, 0.3533], ["N", 0.3333, 0.1667, 0.3533], ["N", 0.5, 0.5, 0.3533], ["N", 0.6667, 0.8333, 0.3533], ["N", 0.5, 0.0, 0.3533], ["N", 0.6667, 0.3333, 0.3533], ["N", 0.8333, 0.6667, 0.3533], ["N", 0.8333, 0.1667, 0.3533], ["Ga", 0.0, 0.5, 0.318], ["Ga", 0.1667, 0.8333, 0.318], ["Ga", 0.0, 0.0, 0.318], ["Ga", 0.1667, 0.3333, 0.318], ["Ga", 0.3333, 0.6667, 0.318], ["Ga", 0.3333, 0.1667, 0.318], ["Ga", 0.5, 0.5, 0.318], ["Ga", 0.6667, 0.8333, 0.318], ["Ga", 0.5, 0.0, 0.318], ["Ga", 0.6667, 0.3333, 0.318], ["Ga", 0.8333, 0.6667, 0.318], ["Ga", 0.8333, 0.1667, 0.318], ["N", 0.1667, 0.6667, 0.3065], ["N", 0.3333, 1.0, 0.3065], ["N", 0.1667, 0.1667, 0.3065], ["N", 0.3333, 0.5, 0.3065], ["N", 0.5, 0.8333, 0.3065], ["N", 0.5, 0.3333, 0.3065], ["N", 0.6667, 0.6667, 0.3065], ["N", 0.8333, 1.0, 0.3065], ["N", 0.6667, 0.1667, 0.3065], ["N", 0.8333, 0.5, 0.3065], ["N", 0.0, 0.8333, 0.3065], ["N", 1.0, 0.3333, 0.3065], ["H", 0.3333, 1.0, 0.2881], ["H", 0.1667, 0.1667, 0.2881], ["H", 0.3333, 0.5, 0.2881], ["H", 0.5, 0.8333, 0.2881], ["H", 0.6667, 0.6667, 0.2881], ["H", 0.6667, 0.1667, 0.2881], ["H", 0.8333, 0.5, 0.2881], ["H", 0.0, 0.8333, 0.2881], ["H", 1.0, 0.3333, 0.2881], ["Ga", 0.9853, 0.481, 0.0029], ["Ga", 0.1609, 0.8271, 0.997], ["Ga", 0.0042, 0.0122, 0.9969], ["Ga", 0.1673, 0.3464, 0.9988], ["Ga", 0.3281, 0.6622, 0.0086], ["Ga", 0.3397, 0.1675, 0.9958], ["Ga", 0.5028, 0.5003, 0.9968], ["Ga", 0.671, 0.8337, 0.9984], ["Ga", 0.4959, 0.9961, 0.9982], ["Ga", 0.6862, 0.3346, 0.0035], ["Ga", 0.8318, 0.6613, 0.9974], ["Ga", 0.8326, 0.1786, 0.0047], ["N", 0.1569, 0.6582, 0.0115], ["N", 0.3285, 0.9956, 0.0098], ["N", 0.1753, 0.1773, 0.0091], ["N", 0.3387, 0.4997, 0.0123], ["N", 0.4993, 0.8311, 0.0112], ["N", 0.5102, 0.3343, 0.0092], ["N", 0.6677, 0.6659, 0.0104], ["N", 0.8338, 0.0063, 0.0106], ["N", 0.6569, 0.1565, 0.0136], ["N", 0.8376, 0.5082, 0.0143], ["N", 0.998, 0.8373, 0.0089], ["N", 0.0041, 0.3307, 0.0148], ["Ga", 0.1628, 0.6668, 0.0473], ["Ga", 0.3324, 0.9999, 0.0453], ["Ga", 0.1681, 0.1678, 0.045], ["Ga", 0.3343, 0.4968, 0.0474], ["Ga", 0.5035, 0.8365, 0.0469], ["Ga", 0.5002, 0.3331, 0.0454], ["Ga", 0.6669, 0.6657, 0.0455], ["Ga", 0.8342, 0.9998, 0.0462], ["Ga", 0.6642, 0.1647, 0.0481], ["Ga", 0.8336, 0.5025, 0.0482], ["Ga", 0.999, 0.8338, 0.0449], ["Ga", 0.0017, 0.3333, 0.0487], ["N", 0.0, 0.5, 0.0583], ["N", 0.1667, 0.8333, 0.0583], ["N", 0.0, 0.0, 0.0583], ["N", 0.1667, 0.3333, 0.0583], ["N", 0.3333, 0.6667, 0.0583], ["N", 0.3333, 0.1667, 0.0583], ["N", 0.5, 0.5, 0.0583], ["N", 0.6667, 0.8333, 0.0583], ["N", 0.5, 0.0, 0.0583], ["N", 0.6667, 0.3333, 0.0583], ["N", 0.8333, 0.6667, 0.0583], ["N", 0.8333, 0.1667, 0.0583], ["Ga", 0.0, 0.5, 0.0935], ["Ga", 0.1667, 0.8333, 0.0935], ["Ga", 0.0, 0.0, 0.0935], ["Ga", 0.1667, 0.3333, 0.0935], ["Ga", 0.3333, 0.6667, 0.0935], ["Ga", 0.3333, 0.1667, 0.0935], ["Ga", 0.5, 0.5, 0.0935], ["Ga", 0.6667, 0.8333, 0.0935], ["Ga", 0.5, 0.0, 0.0935], ["Ga", 0.6667, 0.3333, 0.0935], ["Ga", 0.8333, 0.6667, 0.0935], ["Ga", 0.8333, 0.1667, 0.0935], ["N", 0.1667, 0.6667, 0.105], ["N", 0.3333, 1.0, 0.105], ["N", 0.1667, 0.1667, 0.105], ["N", 0.3333, 0.5, 0.105], ["N", 0.5, 0.8333, 0.105], ["N", 0.5, 0.3333, 0.105], ["N", 0.6667, 0.6667, 0.105], ["N", 0.8333, 1.0, 0.105], ["N", 0.6667, 0.1667, 0.105], ["N", 0.8333, 0.5, 0.105], ["N", 0.0, 0.8333, 0.105], ["N", 1.0, 0.3333, 0.105], ["Ga", 0.1667, 0.6667, 0.1402], ["Ga", 0.3333, 1.0, 0.1402], ["Ga", 0.1667, 0.1667, 0.1402], ["Ga", 0.3333, 0.5, 0.1402], ["Ga", 0.5, 0.8333, 0.1402], ["Ga", 0.5, 0.3333, 0.1402], ["Ga", 0.6667, 0.6667, 0.1402], ["Ga", 0.8333, 1.0, 0.1402], ["Ga", 0.6667, 0.1667, 0.1402], ["Ga", 0.8333, 0.5, 0.1402], ["Ga", 0.0, 0.8333, 0.1402], ["Ga", 1.0, 0.3333, 0.1402], ["N", 0.0, 0.5, 0.1518], ["N", 0.1667, 0.8333, 0.1518], ["N", 0.0, 0.0, 0.1518], ["N", 0.1667, 0.3333, 0.1518], ["N", 0.3333, 0.6667, 0.1518], ["N", 0.3333, 0.1667, 0.1518], ["N", 0.5, 0.5, 0.1518], ["N", 0.6667, 0.8333, 0.1518], ["N", 0.5, 0.0, 0.1518], ["N", 0.6667, 0.3333, 0.1518], ["N", 0.8333, 0.6667, 0.1518], ["N", 0.8333, 0.1667, 0.1518], ["Ga", 0.0, 0.5, 0.187], ["Ga", 0.1667, 0.8333, 0.187], ["Ga", 0.0, 0.0, 0.187], ["Ga", 0.1667, 0.3333, 0.187], ["Ga", 0.3333, 0.6667, 0.187], ["Ga", 0.3333, 0.1667, 0.187], ["Ga", 0.5, 0.5, 0.187], ["Ga", 0.6667, 0.8333, 0.187], ["Ga", 0.5, 0.0, 0.187], ["Ga", 0.6667, 0.3333, 0.187], ["Ga", 0.8333, 0.6667, 0.187], ["Ga", 0.8333, 0.1667, 0.187], ["N", 0.1667, 0.6667, 0.1985], ["N", 0.3333, 1.0, 0.1985], ["N", 0.1667, 0.1667, 0.1985], ["N", 0.3333, 0.5, 0.1985], ["N", 0.5, 0.8333, 0.1985], ["N", 0.5, 0.3333, 0.1985], ["N", 0.6667, 0.6667, 0.1985], ["N", 0.8333, 1.0, 0.1985], ["N", 0.6667, 0.1667, 0.1985], ["N", 0.8333, 0.5, 0.1985], ["N", 0.0, 0.8333, 0.1985], ["N", 1.0, 0.3333, 0.1985], ["H", 0.3333, 1.0, 0.2169], ["H", 0.1667, 0.1667, 0.2169], ["H", 0.3333, 0.5, 0.2169], ["H", 0.5, 0.8333, 0.2169], ["H", 0.6667, 0.6667, 0.2169], ["H", 0.6667, 0.1667, 0.2169], ["H", 0.8333, 0.5, 0.2169], ["H", 0.0, 0.8333, 0.2169], ["H", 1.0, 0.3333, 0.2169], ["Ba", 0.2037, 0.2651, 0.9417], ["Ba", 0.8696, 0.1364, 0.563], ["O", 0.6197, 0.0314, 0.7095], ["O", 0.8015, 0.334, 0.9235], ["O", 0.187, 0.8073, 0.5409], ["O", 0.0485, 0.3677, 0.8489], ["Ba", 0.4002, 0.2056, 0.7919], ["Ba", 0.1659, 0.2147, 0.743], ["O", 0.4083, 0.1842, 0.5391], ["O", 0.6754, 0.8346, 0.9658], ["O", 0.4806, 0.5027, 0.5391], ["O", 0.3805, 0.564, 0.7168], ["O", 0.4215, 0.9553, 0.6527], ["O", 0.6101, 0.948, 0.5304], ["O", 0.805, 0.9225, 0.5922], ["Ba", 0.5556, 0.5993, 0.7539], ["O", 0.7979, 0.9895, 0.9132], ["Ba", 0.5821, 0.8602, 0.8874], ["O", 0.912, 0.0146, 0.734], ["Ba", 0.3896, 0.3722, 0.6855], ["O", 0.1473, 0.4201, 0.9698], ["Ba", 0.1713, 0.569, 0.7324], ["O", 0.275, 0.732, 0.8473], ["Ba", 0.6509, 0.4109, 0.5606], ["O", 0.6506, 0.2124, 0.5887], ["Ba", 0.4266, 0.998, 0.5649], ["Ba", 0.773, 0.103, 0.9488], ["Ba", 0.4463, 0.1008, 0.7291], ["O", 0.1974, 0.131, 0.7018], ["O", 0.4732, 0.4887, 0.9644], ["Ba", 0.0398, 0.1274, 0.6232], ["Ba", 0.8122, 0.4931, 0.7023], ["Ba", 0.5193, 0.8137, 0.8247], ["O", 0.9994, 0.045, 0.9647], ["O", 0.2807, 0.2868, 0.6423], ["Ba", 0.2698, 0.5525, 0.8764], ["Ba", 0.2299, 0.8371, 0.7828], ["Ba", 0.6324, 0.9238, 0.6254], ["O", 0.6141, 0.2256, 0.7661], ["O", 0.3795, 0.7388, 0.5901], ["O", 0.3603, 0.1701, 0.963], ["Ba", 0.8637, 0.3644, 0.6161], ["Ba", 0.3277, 0.9539, 0.9378], ["O", 0.5555, 0.6967, 0.6489], ["Ba", 0.1422, 0.5703, 0.5655], ["Ba", 0.0024, 0.8414, 0.5691], ["O", 0.066, 0.3083, 0.5936], ["Ba", 0.5721, 0.5151, 0.8291], ["O", 0.4412, 0.9934, 0.8106], ["Ba", 0.2318, 0.8048, 0.6187], ["O", 0.8188, 0.6071, 0.9657], ["O", 0.5171, 0.9942, 0.9658], ["Ba", 0.9467, 0.1429, 0.6919], ["O", 0.8271, 0.3295, 0.5261], ["O", 0.6519, 0.7263, 0.7966], ["Ba", 0.4607, 0.2383, 0.6196], ["O", 0.9232, 0.1536, 0.7922], ["Ba", 0.8578, 0.8331, 0.9401], ["O", 0.4963, 0.4594, 0.593], ["O", 0.7488, 0.4303, 0.819], ["Ba", 0.7674, 0.6512, 0.6427], ["Ba", 0.9171, 0.92, 0.7898], ["O", 0.2491, 0.8118, 0.7135], ["O", 0.5622, 0.3069, 0.7011], ["O", 0.9395, 0.7433, 0.6779], ["O", 0.3514, 0.3903, 0.7737], ["Ba", 0.7226, 0.1848, 0.8166], ["O", 0.0865, 0.5613, 0.7847], ["Ba", 0.4717, 0.7931, 0.6903], ["O", 0.0097, 0.0347, 0.5408], ["O", 0.3442, 0.7443, 0.9167], ["O", 0.8163, 0.6532, 0.5405], ["O", 0.5222, 0.656, 0.8604], ["O", 0.9556, 0.3448, 0.7178], ["Ba", 0.3558, 0.5177, 0.6218], ["O", 0.841, 0.134, 0.6484], ["Ba", 0.0166, 0.5904, 0.8303], ["Ba", 0.1228, 0.1891, 0.8572], ["Ba", 0.5845, 0.7086, 0.5687], ["O", 0.6756, 0.0482, 0.8568], ["O", 0.1382, 0.3776, 0.5365], ["Ba", 0.4157, 0.6861, 0.9537], ["O", 0.7999, 0.6185, 0.741], ["Ba", 0.0088, 0.5241, 0.9448], ["O", 0.1878, 0.0201, 0.7629], ["O", 0.0031, 0.617, 0.5977], ["O", 0.8316, 0.336, 0.9802], ["O", 0.6988, 0.4007, 0.6456], ["Ba", 0.8703, 0.2325, 0.8855], ["O", 0.2511, 0.0063, 0.5964], ["O", 0.1517, 0.2962, 0.8993], ["O", 0.3239, 0.2807, 0.8324], ["Ba", 0.203, 0.9297, 0.678], ["Ba", 0.3013, 0.9642, 0.8454], ["Ba", 0.815, 0.4681, 0.7734], ["O", 0.1589, 0.7844, 0.9652], ["Ba", 0.1499, 0.3758, 0.8018], ["O", 0.0924, 0.8539, 0.8176], ["Ba", 0.2677, 0.2861, 0.562], ["Ba", 0.9955, 0.8501, 0.7256], ["Ba", 0.6192, 0.3759, 0.9476], ["Ba", 0.7816, 0.1346, 0.7472], ["Ba", 0.6358, 0.1704, 0.6708]]}, "definitions": "The barrier for holes is the channel's valence edge less the insulator's, and that for electrons is the insulator's conduction edge less the channel's. By our own rule, the glass's valence edge passes over one filled level for every 20 anions, which in oxides usually puts it 0.2 to 0.7 eV under the highest, and with nitrogen can put it further. Its conduction edge passes over up to as many empty levels that are spread over fewer than ten atoms.", "run_times": ["r²SCAN and HSE06 on the channel's crystal (4 atoms): 11 s on 16 vCPUs (Intel Xeon).", "melt, quench and vibrations of the glass with PET-MAD, 6 runs (88 atoms): 935 to 1,506 s each on 4 vCPUs (AMD EPYC).", "r²SCAN relaxation of the glass in the DFT code, 6 runs (88 atoms): 201 to 2,735 s each on 16 vCPUs (AMD EPYC, Intel Xeon).", "levels of the glass in the DFT code, once with HSE06 and twice with dielectric-dependent PBE0, 6 runs (88 atoms): 299 to 526 s each on 16 vCPUs (AMD EPYC, Intel Xeon).", "melt and quench of the insulator on the channel with PET-MAD, 10 runs (271 atoms): 579 to 2,046 s each on 16 vCPUs (AMD EPYC, Intel Xeon).", "r²SCAN relaxation of the stack in the DFT code, 10 runs (361 atoms): 545 to 1,443 s each on 16 vCPUs (AMD EPYC, Intel Xeon)."]}